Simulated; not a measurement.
{"formula": "Sr3Mn2O7", "space_group": "I4/mmm", "property": "surface energy and band edges", "of": {"face": "(1 0 5)", "termination": "half a plane of O, with Sr at 1.13 Å beneath it as cut"}, "method": {"name": "r²SCAN+U (U = 1.7 eV on Mn) on a slab, with HSE06 for the band edges that are marked so", "program": "dft"}, "notes": ["The cut leaves half of one plane on each side, and a face that ends in a whole plane can have very different values.", "The cut breaks 30.5 Sr–O (2.51 to 2.70 Å) and 5.7 Mn–O (1.90 to 1.94 Å) bonds per nm², for the two new faces together.", "With a U, the d or f electrons at a face may have several states, and no other was sought.", "The slab is bare and stoichiometric. A learned potential (PET-OMat) chose its cut and starting positions, from which r²SCAN+U relaxed it, with its middle held.", "The remaining notes are on the crystal's structure and ground state.", "In our tests on oxides, the gap in r²SCAN with a U missed measured ones by 0.5 eV on average, and was about as often too wide as too narrow.", "r²SCAN+U can choose the wrong magnetic order, or give one to a crystal that really has none."], "caution": "Some of these results are doubtful; see the notes after them.", "structure": {"cell": {"a": 3.796, "c": 20.078}, "sites": [["Sr", "2a", 0, 0, 0], ["Sr", "4e", 0, 0, 0.1835], ["Mn", "4e", 0, 0, 0.4035], ["O", "2b", 0, 0, 0.5], ["O", "4e", 0, 0, 0.3086], ["O", "8g", 0, 0.5, 0.0957]], "relaxed_in": "r²SCAN+U (U = 1.7 eV on Mn)", "starting_structure": "a calculated one from the Materials Project", "slab": {"atoms": 144, "thickness_A": 16.6, "surface_cell": {"a": 7.59, "b": 13.94, "gamma": 97.8}}}, "values": {"surface_energy_J_per_m2": null, "ionisation_energy_eV": null, "electron_affinity_eV": null}, "ground_state": {"method": "r²SCAN+U", "program": "dft", "energy_above_hull_meV_per_atom": 13, "magnetic_order": "antiferromagnetic"}, "notes_on_the_results": {"notes": ["The slab, or the cell that it's set against, may not have kept the crystal's state of spins and orbitals, since the slab has under a quarter of that cell's gap. So its figures are unreliable, and none is given as a value."], "on_the_method": {"known_error": "None applies, since it gives no value."}}, "run_times": {"this_property": ["The learned potential PET-OMat, first guess at the structure, which DFT may not use (24 atoms): 15 s on 4 vCPUs (AMD EPYC).", "The learned potential PET-OMat, screening and relaxations of candidate slabs, 5 runs: from 10 s (at most 96 atoms) to 4.2 min (at most 96 atoms, 9 faces) on 16 vCPUs, summing to 9.9 min.", "r²SCAN+U relaxation in a fixed cell, 6 runs (spin-polarised, cell with vacuum): from 18 s (48 atoms, 9 k-points, 4 steps) to 6.3 min (216 atoms, 6 k-points, 5 steps) on 16 vCPUs (AMD EPYC), summing to 18 min.", "r²SCAN+U single point, 8 runs (spin-polarised): from 16 s (48 atoms, 9 k-points, cell with vacuum) to 5.2 min (144 atoms, 12 k-points, cell with vacuum) on 16 vCPUs (AMD EPYC), summing to 14 min.", "r²SCAN+U single point (24 atoms, 48 k-points, spin-polarised): 28 s on 4 vCPUs (AMD EPYC).", "r²SCAN+U single point with band energies (72 atoms, 16 k-points, bands at 28 k-points, spin-polarised, cell with vacuum): 2.0 min on 16 vCPUs (AMD EPYC).", "r²SCAN+U single point with band energies (24 atoms, 36 k-points, bands at 1 k-point, spin-polarised): 18 s on 4 vCPUs (AMD EPYC).", "HSE06 single point with band energies (24 atoms, 36 k-points, bands at 1 k-point, spin-polarised): 54 s on 16 vCPUs (AMD EPYC).", "HSE06 single point, 3 runs (spin-polarised, cell with vacuum): from 3.0 min (48 atoms, 9 k-points) to 20 min (96 atoms, 6 k-points) on 16 vCPUs (AMD EPYC), summing to 41 min.", "r²SCAN+U single point with band energies, 2 runs (spin-polarised, cell with vacuum): 11 min (144 atoms, 12 k-points, bands at 17 k-points) and 12 min (216 atoms, 8 k-points, bands at 10 k-points) on 16 vCPUs (AMD EPYC).", "r²SCAN+U single point, 3 runs (spin-polarised, cell with vacuum): from 64 s (144 atoms, 3 k-points) to 9.3 min (216 atoms, 8 k-points) on 16 vCPUs (AMD EPYC), summing to 12 min.", "Together these used 32 vCPU-hours.", "These runs were for 3 cuts of its faces together."]}}